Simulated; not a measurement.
{"material": "amorphous Si₄₇Na₂₈B₂₅ oxide", "nominal_atomic_percent": {"B": 10.18, "Na": 11.41, "O": 59.27, "Si": 19.14}, "how_its_cells_were_made": "The learned potential PET-MAD-S 1.6 cooled 6 melts of about 102 atoms (starting temperature 4000 to 4400 K) at 110 to 120 K/ps, with its pressure corrected to DFT's, to 45% of their starting temperature, and then to 300 K in a few ps. VASP, in r²SCAN+rVV10 without spin, then relaxed each glass's atoms and volume at 0 K. Springs kept the hot anions from pairing. So fast a quench leaves more disorder than a real glass has, and the composition may really crystallise or unmix.", "caution": "Some of these results are doubtful; see the notes after them.", "cell": "Number 4 of 6. One cell's values scatter about the glass's.", "atoms_in_the_cell": {"B": 10, "Na": 12, "O": 61, "Si": 20}, "structure": {"method": "A learned potential's quench, last relaxed in r²SCAN+rVV10 by our DFT code.", "cubic_cell_side_angstrom": 11.293, "positions_angstrom": {"B": [[1.81, 11.02, 9.11], [5.44, 6.13, 6.2], [8.28, 9.87, 2.79], [10.01, 2.16, 4.21], [5.04, 3.78, 10.46], [10.25, 6.05, 3.95], [3.88, 9.99, 8.06], [5.87, 4.72, 8.27], [5.07, 3.62, 4.05], [10.39, 3.62, 3.0]], "Na": [[2.03, 3.13, 4.3], [7.73, 4.65, 2.64], [7.0, 2.19, 8.4], [2.17, 3.18, 10.27], [0.31, 7.73, 2.22], [0.85, 8.39, 5.47], [9.81, 11.21, 8.76], [4.05, 2.94, 6.84], [10.61, 5.29, 11.12], [7.35, 1.76, 4.59], [4.76, 1.93, 1.74], [2.33, 11.22, 4.81]], "O": [[9.67, 1.19, 5.1], [2.12, 1.95, 6.22], [10.33, 3.5, 1.55], [10.16, 8.98, 9.42], [4.52, 7.02, 5.83], [5.79, 4.78, 11.11], [10.92, 2.89, 10.43], [7.27, 10.52, 3.5], [1.43, 5.33, 10.23], [7.34, 6.46, 0.99], [2.87, 1.44, 2.97], [4.21, 10.94, 7.15], [0.3, 2.93, 7.95], [8.05, 8.64, 2.28], [11.21, 2.51, 3.65], [8.8, 6.03, 4.16], [8.07, 8.15, 5.8], [0.74, 10.63, 9.89], [5.11, 10.63, 2.05], [9.1, 3.04, 3.66], [2.94, 9.04, 5.17], [4.72, 8.96, 8.43], [10.77, 4.9, 3.39], [10.78, 9.64, 0.63], [5.16, 3.81, 9.03], [3.35, 7.27, 10.08], [8.96, 5.91, 6.78], [0.98, 7.97, 10.6], [6.63, 5.94, 5.53], [4.33, 2.87, 11.05], [11.29, 0.49, 7.11], [2.93, 0.01, 0.74], [5.07, 11.27, 4.63], [0.77, 11.17, 2.27], [2.68, 10.04, 8.74], [4.82, 6.8, 1.28], [8.13, 8.64, 11.01], [9.88, 7.01, 1.03], [9.45, 10.56, 2.67], [3.17, 8.87, 1.76], [9.26, 10.39, 6.57], [9.13, 1.97, 8.69], [7.23, 4.73, 8.41], [10.15, 0.92, 0.78], [0.14, 10.38, 4.89], [6.63, 10.26, 6.4], [2.2, 6.58, 1.12], [5.95, 1.57, 6.54], [5.16, 5.39, 7.33], [7.86, 9.1, 8.33], [9.8, 4.55, 8.89], [8.67, 6.77, 9.27], [10.94, 7.1, 4.25], [5.87, 7.29, 10.19], [1.25, 2.04, 0.89], [4.16, 3.99, 4.82], [5.3, 8.7, 3.91], [1.91, 1.04, 8.75], [4.6, 9.51, 10.97], [3.38, 6.95, 3.5], [5.99, 3.21, 3.27]], "Si": [[1.13, 1.64, 7.39], [1.99, 0.88, 1.81], [8.66, 8.35, 9.52], [8.66, 5.49, 8.29], [4.59, 8.27, 9.9], [5.93, 6.32, 0.22], [3.95, 10.08, 1.04], [5.48, 0.1, 6.23], [10.96, 2.33, 0.64], [7.96, 9.45, 6.74], [3.97, 8.0, 4.65], [8.48, 7.67, 1.03], [10.48, 11.2, 5.79], [10.29, 2.99, 8.92], [10.62, 10.91, 1.63], [1.98, 6.68, 10.75], [3.42, 7.26, 1.93], [0.08, 9.25, 10.48], [8.13, 6.55, 5.53], [5.66, 10.21, 3.54]]}}, "density": {"method": "The volume that VASP's r²SCAN+rVV10 gave after the learned potential's quench.", "known_error": "It was 4% from the measured density (root mean square) in 45 oxide glasses and dense films.", "g_per_cm3": 2.22}, "thermal_conductivity": {"method": "Calculated by the harmonic theory of Allen and Feldman, in r²SCAN+rVV10 without spin, by our plane-wave PAW DFT code. That relaxed the cell's atoms again at its volume, to 0.003 eV/Å, and found its force constants by perturbation theory, at 500 eV and Γ. They were interpolated to 4×4×4 wavevectors, with the long-ranged forces of the Born charges. A mode's diffusivity sums its couplings to the others by the heat flux, and we gave that sum's delta function a Gaussian's standard deviation of 1.3 meV, which is four spacings of the lower half of the modes. The modes have Bose–Einstein statistics, and the structure is frozen at every temperature. Anharmonicity, the long free paths of sound waves, any electrons' heat and a film's interfaces are left out.", "known_error": "It usually reads low, and it failed its check on films. For about 55 bulk oxide glasses at room temperature, it gave a median 0.8 of the measured value, and 0.65 to 1.1 for eight in ten. About a quarter of those were measured as diffusivities, which we multiplied by our own heat capacities. For 19 oxide and nitride films the median was 0.8 too, but that range was 0.5 to 1.6, and it predicted the changes between one laboratory's films no better than assuming none. In–Zn and In–Ga–Zn oxides read 0.45 to 0.75, and no oxide of Hf or Zr could be checked. Other temperatures are nearly unchecked, and the cold values can be much lower still, as Si₃N₄'s was at 100 K.", "at_300_k_w_per_m_k": 0.651, "along_x_y_and_z_at_300_k_w_per_m_k": [0.726, 0.596, 0.63], "by_temperature_w_per_m_k": {"100 K": 0.354, "150 K": 0.471, "200 K": 0.55, "250 K": 0.607, "300 K": 0.651, "400 K": 0.712, "500 K": 0.751, "600 K": 0.777}}, "dielectric_response": {"method": "Perturbation theory in r²SCAN+rVV10 by our DFT code, on a shifted 2×2×2 mesh, with the ions' part from the harmonic modes at Γ. One soft mode can dominate that part in a cell.", "known_error": "These weren't themselves checked against measurements. In 356 oxide cells both constants were a median 2% above those of a method in VASP, whose static constant erred by about 25% against measured oxides. That one was 1.6 to 1.8 times too high for five of nine films with much La or Zr, and only 0.4 to 0.6 of the four highest measured constants, those of Nb₂O₅, SrTa₂O₆, LaLuO₃ and a bismuth borate.", "electronic_dielectric_constant": 2.17, "static_dielectric_constant": 4.7, "mean_born_charges_e": {"B": 2.09, "Na": 1.06, "O": -1.57, "Si": 3.1}}, "notes_on_the_results": {"caution": ["In this cell, as last relaxed in r²SCAN+rVV10 by our DFT code, boron has only two neighbours within 2 Å at 1 of 10 sites. The learned potential's fast quench often leaves such atoms, which a real glass needn't have. In r²SCAN+rVV10, cells with them typically have a harmonic mode at 1,800 to 2,100 cm⁻¹, which cells without them lack."]}, "run_times": ["r²SCAN+rVV10 relaxation, perturbation theory with a field and Allen–Feldman sums in our DFT code (103 atoms): 482 s on 16 vCPUs (AMD EPYC)."]}